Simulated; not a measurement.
{"formula": "B4C", "space_group": "R-3m", "property": "the gap and the moments in HISS, a hybrid with two range separations", "method": {"name": "a middle-range hybrid, starting from the crystal as relaxed in r²SCAN", "program": "dft", "run_in": "HISS", "in_general": "HISS has exact exchange only at middle range (Lucero et al., 2012). Spin–orbit coupling and zero-point motion are left out. Allowing for those, in our tests it usually beat HSE06 in main-group semiconductors above 1.5 eV (tetrahedral ones mostly within 0.3), copper and silver halides, and wide-gap ionic crystals, though there it stays too narrow. Narrower gaps were too wide, and transition-metal oxides' by up to 3 eV. The DFT code gives the levels and the moments, and our own scripts find the band edges among them.", "caveats": ["The authors of HISS fitted its three parameters partly to the band gaps of a small set of solids, and this crystal may have been among them.", "This is the ideal B₁₂(CCC) structure that was first published. Real boron carbide has mostly B₁₁C icosahedra and C–B–C chains, and a model of that is calculated apart."]}, "notes": ["The DFT code calculated the crystal as relaxed in r²SCAN, with no atom moved, in HISS, which has exact exchange only at middle range, on PBE: at most 36%, where two electrons are 0.8 Å apart, and none where they meet or are far apart."], "structure": {"cell": {"a": 5.632, "c": 12.076}, "sites": [["B", "18h", 0.1079, 0.8921, 0.3861], ["B", "18h", 0.166, 0.834, 0.1404], ["C", "3a", 0, 0, 0], ["C", "6c", 0, 0, 0.1098]], "relaxed_in": "r²SCAN", "starting_structure": "a calculated one from the Materials Project"}, "values": {"band_gap_by_HISS_in_eV": 2.98, "excess_of_the_least_direct_gap_over_the_band_gap_by_HISS_in_eV": 0.02}, "notes_on_the_results": {"notes": ["Band gap (HISS): 2.98 eV, indirect, from a point near k = (0.33, 0, 0.29) to the zone-boundary point k = (0.5, 0, 0.5). At their nearest, the two edges' k-points lie 0.24 Å⁻¹ apart. The least direct gap is 3.01 eV, at the zone-boundary point k = (0.5, 0, 0.5). r²SCAN's own gap is 1.79 eV, from a point near k = (0.33, 0, 0.29) to a point near k = (0.54, 0, 0.17), and its least direct gap is 1.83 eV. Here k is in the reciprocal axes of the conventional cell."]}, "run_times": {"this_calculation": ["HISS single point with band energies (15 atoms, 80 k-points, bands at 5 k-points): 24 s on 16 vCPUs (Intel Xeon)."]}}